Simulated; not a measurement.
{"formula": "YbAgSn", "space_group": "P-6m2", "property": "optical response and colour of a metal", "method": {"name": "r²SCAN", "program": "dft", "known_error": "In our tests on 21 metals, its reflectance near 633 nm missed the measured one by 4 percentage points in the median, but by 19 to 28 in copper, TiN and AuAl₂, and in an earlier test by 38 in VN."}, "notes": ["The spectrum is that of independent particles, without local fields or spin–orbit coupling. The free electrons' damping isn't calculated, but taken as 0.1 eV. The transitions between bands are smeared by 0.1 eV, and their lifetimes, which would smooth peaks and dips, are left out.", "A reflectance is a flat surface's at normal incidence, and the colour is that of its mirror reflection in daylight. They and ε are means over polarisations. The film is free-standing and has that mean ε, and the sunlight is AM1.5G. The sphere is far smaller than the wavelength, and a value for a range is a mean over photon energy.", "r²SCAN puts the filled d bands of Ag too high, so any transitions from them begin too low, in a true metal by some tenths of an eV. Correlation, which makes the electrons of a narrow f band heavier, is left out, so the real plasma energies are probably lower. r²SCAN misplaces the f levels of Yb, so the transitions from or to them are unreliable.", "The lowest plasmon is taken as the first energy at which ε₁ rises through zero with an ε₂ under 2, or under 5 if that zero is sharp. The strongest peak of energy loss can lie far higher. Over 8 eV ε₁ often grazes zero, so the plasmon can be many eV wide, and another zero could have counted. Its energy hasn't been tested against measurement.", "The remaining notes are on the crystal's structure and ground state.", "r²SCAN binds trivalent Yb too weakly, by about 0.6 eV for each Yb atom beyond its usual error, and divalent YbCl₂ by 0.4, in our tests against measurement. It also puts Yb's filled 4f levels too high, which narrows the gap of a compound of divalent Yb or closes it."], "caution": "The crystal's structure or ground state is in some doubt; see the notes after the results.", "structure": {"cell": {"a": 4.782, "c": 10.808}, "sites": [["Yb", "1a", 0, 0, 0], ["Yb", "2g", 0, 0, 0.3327], ["Ag", "1d", "1/3", "2/3", 0.5], ["Ag", "2i", "2/3", "1/3", 0.1937], ["Sn", "1f", "2/3", "1/3", 0.5], ["Sn", "2h", "1/3", "2/3", 0.1476]], "relaxed_in": "r²SCAN", "starting_structure": "a measured one from the Crystallography Open Database"}, "values": {"unscreened_plasma_energy_of_free_electrons_eV": 2.03, "least_unscreened_plasma_energy_over_polarisations_eV": 1.73, "polarisation_of_plasmon_and_onset": "across c", "lowest_plasmon_eV": 12.9, "interband_onset_eV": null, "reflectance_percent": {"450 nm": 58, "550 nm": 58, "633 nm": 55, "650 nm": 56}, "permittivity_at_633_nm": {"ε1": 2.3, "ε2": 25}, "interband_ε2": {"0.5 eV": 19, "0.75 eV": 40, "1 eV": 23, "1.25 eV": 18, "1.5 eV": 25, "2 eV": 23, "3 eV": 9.6, "5 eV": 7.5}, "colour_CIELAB": {"L*": 80, "a*": -4, "b*": 0, "C*": 4}, "sunlight_absorbed_by_an_opaque_piece_percent": 46, "daylight_through_a_10_nm_film_percent": 19, "width_of_hyperbolic_range_eV": 0.0, "absorption_of_a_small_sphere_in_water_um2_per_um3": {"400 to 700 nm": 16, "700 to 1350 nm": 4.3}, "mean_interband_ε2_from_800_to_2500_nm": 26}, "ground_state": {"method": "r²SCAN", "program": "dft", "energy_above_hull_meV_per_atom": 0, "magnetic_order": "none"}, "notes_on_the_results": {"notes": ["The free electrons' plasma energy is 2.03 eV (2.2 across c and 1.7 along c). The plasmon is given for light polarised across c, where the crystal conducts best. That polarisation's ε₁ first rises through zero at 0.39 eV, but with an ε₂ of 29 that is too damped to count as a plasmon. The lowest zero that is sharp, or has little loss, is the plasmon at 12.90 eV.", "Up to 8 eV, the mean ε₂ of the transitions between bands has local peaks of 42 at 0.7 eV, 27 at 1.8 eV and 10 at 4.4 eV. For light polarised across c, the ε₂ of the transitions between bands is already over 1 at 0.3 eV, the lowest energy that is looked at, so no onset is given. A clear window, in which it stays under 1 just above the plasmon, is looked for only where the plasmon lies under 5 eV.", "At 633 nm, by axis, ε is 5.7 + 22i across c and −4.4 + 30i along c. Depending on the polarisation, it reflects 52% across c and 63% along c, a contrast of 11 points.", "The absorption of a small sphere of it in water has no strong, clear peak between 0.5 and 5 eV, but rises to 71 μm² per μm³ by 5 eV. The sphere's plasmon needs ε₁ near −3.5 and a small ε₂.", "From 3.30 eV to 4.27 eV, ε₁ is negative for one polarisation and positive for another, and that is the widest of several such stretches. But to count as hyperbolic it has to be larger in size than ε₂ in both, and no such range is 0.05 eV wide. Within that stretch it comes nearest at 3.76 eV, where ε is 2.2 + 9.9i across c and −1.5 + 6.0i along c.", "The remaining notes are on the crystal's structure and ground state.", "Spin–orbit coupling takes the ground state's density of states at the Fermi level from 0.82 to 5.26 per eV per atom. So large a change may come from a sharp peak, and is then unreliable."]}, "run_times": {"this_property": ["r²SCAN single point with independent-particle optics (9 atoms, 324 k-points, 75 empty bands, k·p interpolation between the k-points): 57 min on 4 vCPUs (AMD EPYC)."]}}